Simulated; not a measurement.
{"subject": "A step of wet etching: the Ga–As bond of Ga(OH)₂(H₂O)–AsH₂, attacked in water by H₂O₂, as an oxidant, with 3 further water molecules", "context": "The cluster is a free molecule that stands for one site of GaAs, with no lattice to hold it. A metal starts with at most four neighbours here, fewer than it has in many solids, and so may react far more easily than its film. Its levels include its uptake of water, which is taken to be fast, so they aren't like for like with a nonmetal's. It can take up only the case's own few waters, which it shares with any second metal, so it may still have too few. The etchant is met in peroxide baths. Clusters and etchants are crossed systematically, so this needn't be a workable etch, and one step's rate isn't a film's etch rate.", "cluster_smiles": "[OH][Ga:1]([OH])(<-[OH2])[AsH2:2]", "etchant_smiles": "[OH:3][OH:4]", "numbered_atoms": "1 is the centre, 2 leaves it, and 3 or an atom like it attacks, and parts from 4. Protons on N, O, S and halogens are free to move, so the names are of the starting forms.", "total_charge": 0, "method": {"search": "A learned potential (OrbMol-v2), with a correction for the solvent that we fitted to DFT, searched at random for the complexes, intermediates and saddles, with protons passing directly or by way of the other molecules. It kept only paths on which the named etchant breaks the named bond, though a water may bind the centre too, and which leave the cluster's other bonds whole. So an attack by another of the molecules, on another bond or on a capping group may be faster. Most of that search ran on a quicker network that we taught to copy the potential, which then refined the lowest. A second search tried more of the waters on each metal, and other ways of sharing them and their protons, at the minima and saddles of the likelier paths, and a third did so again at those that then seemed to decide the barrier. DFT converged those that seemed clearly lower, and ωB97M-V chose among them. B3LYP-D4 binds each of a metal's ligands about 10 kJ/mol more weakly than ωB97M-V. That, and its liking for H₃O⁺, were then allowed for in choosing those forms, the paths and the side wells. A further search sought only a 1,2-shift, in which the oxidant's O binds one end of the bond, and the other end moves on to it as the oxidant splits. All structures are closed shells, so no path by way of radicals, or of the solid's own electrons and holes, was searched.", "structures_and_vibrations": "B3LYP-D4 in PySCF, in a C-PCM continuum of water with SMD's radii (but at least 2 Å for metals), then converged the lowest candidates, followed each saddle downhill to both its ends by relaxations in short steps, and gave the vibrations, by differences of its forces. Its basis is def2-SVP on H to F, and def2-TZVP on heavier atoms without the main groups' f functions, with diffuse functions on N, chalcogens and halogens. Every structure, vibration and energy here is from DFT or beyond. ", "energies": "Final energies are single points by PySCF, in the def2-TZVPD basis with density fitting, in SMD's continuum of water at 25 °C, with SMD18's radii for Br and I and at least 2 Å for each metal. Elements past Kr have def2's scalar-relativistic core potentials, and there is no other relativity, no spin–orbit coupling and no counterpoise correction. The second continuum is C-PCM, with 1.2 times the van der Waals radii (1.32 Å for H, and at least 2.4 Å for metals) and no surface tensions. The values in a vacuum are on the same structures. There most ions with two or more negative charges don't bind their last electrons, which only the basis holds in. CCSD(T) is a composite estimate of its basis limit in a vacuum, with ωB97M-V's solvation energy added: Hartree–Fock in quadruple zeta, MP2's correlation extrapolated from triple and quadruple zeta (both by PySCF), and Psi4's DLPNO-CCSD(T) less its local MP2 in triple zeta, with its normal cut-offs, but for a tight one on pairs and looser ones on triples. The bases are jun-cc-pV(n+d)Z for H, B to F and Al to Cl, cc-pwCVnZ for the d block, and aug-cc-pwCVnZ less its highest diffuse shell for the heavier p block, with core potentials from Cu on. The d block's outer cores and the heavier p block's d shells are correlated, and other cores are frozen. On 14 small reactions of ours, the local approximation was 0.014 eV (0.6% of their mean size) from canonical CCSD(T) on average, and at most 0.04 eV (3%), and bound every complex a little too weakly.", "charges_and_bond_orders": "Charges, Wiberg's bond orders (both in intrinsic atomic orbitals) and frontier levels are ωB97M-V's in SMD. Atoms are numbered by their lines in that point's own structure, and angles are in degrees.", "free_energies": "A free energy adds to each method's energy the zero-point and thermal terms of a rigid rotor and harmonic oscillator, with Grimme's free-rotor entropy for soft modes, at 1 mol/L. Each state is the lowest arrangement that was found for it, with no symmetry number or entropy of conformers, so values are for one bond. Changes of conformer and of hydrogen bonds, the moves of protons away from an intermediate's centre or within the reactants' and products' complexes, and a metal's uptake of water are all taken to be fast.", "barriers_and_rates": "The barrier is the largest rise in free energy along the path, from the separate reactants, their complex, or any intermediate that is reached before that rise's top. B3LYP-D4, with estimated thermal terms, judges which minima off the path are so reached. But where such a minimum seemed deep enough to raise the barrier, and its way in lay within about 30 kJ/mol of that top, ωB97M-V at 25 °C settles it for all methods. Every method's barrier is along the path that is lowest by ωB97M-V, which needn't be its own lowest. Rates are Eyring's, with no tunnelling or recrossing. The continuum is that of pure water at 25 °C at every temperature, which is a rough stand-in for a hot or concentrated bath, and its own entropy is counted in the energy. Bringing molecules together costs a gas's entropy here, so a barrier from the separate reactants probably grows too fast with temperature, by roughly 15 kJ/mol in 100 K, and these rates give no reliable activation energy."}, "known_errors": "These calculations missed their check against measurements, in every method. On 31 measured rates of molecules in water, ωB97M-V's barriers are 13 kJ/mol (17%) off on average, which is over a hundredfold in rate. It orders 49 of 53 clearly different pairs of molecules' rates rightly, but its differences are about as far off as the measured ones are large. Against 19 etch rates of Si, Ge and their compounds, each taken as one site's barrier, it's 27 kJ/mol (30%) off, and orders only 16 of 21 clear pairs rightly, so it doesn't predict selectivities. Its 22 activation energies are 30 kJ/mol (51%) too low on average. No molecule tested an oxidation, fluoride's attack on Si, or any bond of Si or Ge but Si–O, and nothing tested HfO₂, ZrO₂, a low-k film or any III–V compound but AlN. For metals, ωB97M-V's barriers are 15 kJ/mol (29%) too low on average for eight exchanges on dissolved Al and Ga. Against nine etch rates of metals' oxides they are 44 (54%) too low, and order only 8 of 14 clear pairs rightly. In our oxidations by peroxides, ωB97M-V is on average 14 kJ/mol (about 12% of the barrier) above CCSD(T) at 100 highest saddles whose O–O is over 1.7 Å, by up to 49, but on average level with it at 292 shorter ones. So a barrier with a long O–O is probably too high, and its choice between two mechanisms with unlike O–O lengths is unreliable. The products' complex is the lowest oxidised form that was found, which may lie further steps beyond the last saddle. In our own tests, three new searches in place of the one, with an earlier and less thorough way of following them up, moved 102 barriers by 4 kJ/mol (6%) on average, 13 of them by over 10, and by at most 26. Converging and vibrating the structures again in a triple-zeta basis on every atom moved 21 smaller cases' barriers by 1.2 kJ/mol (1.4%) on average, and by at most 4. The forces leave out the grid's response. Adding it, on a finer grid, moved 34 structures' free energies by 0.3 kJ/mol on average (0.4% of a typical barrier), and by at most 3.", "separate_reactants": {"about": "The zero of every level is the cluster alone at 1 mol/L, and the etchant together with its waters at 1 mol/L, each in the continuum. Its metal has taken up no more water there, so the other levels include any that it then binds.", "cluster": {"centre": "Ga2", "centre's_charge": 1.08, "centre's_neighbours": [{"atoms": "Ga2–As5", "group": "AsH₂, which leaves", "length_ang": 2.428, "bond_order": 0.95, "charge": -0.14}, {"atoms": "Ga2–O1", "group": "OH", "length_ang": 1.856, "bond_order": 0.68, "charge": -0.94, "hydrogen_bonds_accepted": 0, "angle_from_the_leaving_atom": 122}, {"atoms": "Ga2–O3", "group": "OH₂", "length_ang": 2.097, "bond_order": 0.33, "charge": -0.68, "hydrogen_bonds_accepted": 0, "angle_from_the_leaving_atom": 106}, {"atoms": "Ga2–O4", "group": "OH", "length_ang": 1.854, "bond_order": 0.68, "charge": -0.94, "hydrogen_bonds_accepted": 0, "angle_from_the_leaving_atom": 123}], "highest_filled_eV": -8.891, "lowest_empty_eV": 0.555}, "etchant_with_its_waters": {"molecules": "H₂O₂ + 3 H₂O", "highest_filled_eV": -10.452}}, "mechanism": "oxidation in several steps", "lowest_path_found": [{"point": "the reactants' complex", "molecules": "AsGaH₆O₃ + H₂O₂ + 3 H₂O", "free_energy_at_25_C_kJ_per_mol": {"ωB97M-V": -1.9, "PBE0-D3(BJ)": -12.4, "r²SCAN-D4": -16.0, "LC-ωPBE-D3(BJ)": -3.2, "CCSD(T)": 5.1, "ωB97M-V in C-PCM": -11.7}, "energy_without_thermal_terms_by_ωB97M-V_kJ_per_mol": -74.1, "centre": "Ga2", "centre's_charge": 1.07, "centre's_neighbours": [{"atoms": "Ga2–As5", "group": "AsH₂, which leaves", "length_ang": 2.425, "bond_order": 0.98, "charge": -0.12}, {"atoms": "Ga2–O1", "group": "OH₂", "length_ang": 1.996, "bond_order": 0.42, "charge": -0.72, "hydrogen_bonds_accepted": 0, "angle_from_the_leaving_atom": 108}, {"atoms": "Ga2–O3", "group": "OH", "length_ang": 1.869, "bond_order": 0.65, "charge": -0.88, "hydrogen_bonds_accepted": 1, "angle_from_the_leaving_atom": 121}, {"atoms": "Ga2–O4", "group": "OH", "length_ang": 1.893, "bond_order": 0.58, "charge": -0.84, "hydrogen_bonds_accepted": 2, "angle_from_the_leaving_atom": 122}]}, {"point": "saddle 1", "what": "Between the two ends of its descents, Ga2–O6 forms, Ga2–O4 breaks, H17 moves from O6 to O10, H19 moves from O8 to O3 and H24 moves from O10 to O8.", "unstable_mode_per_cm": "509i", "that_mode_mostly_changes": ["O8–H24", "O10–H24"], "free_energy_at_25_C_kJ_per_mol": {"ωB97M-V": 42.6, "PBE0-D3(BJ)": 32.1, "r²SCAN-D4": 21.0, "LC-ωPBE-D3(BJ)": 38.2, "CCSD(T)": 57.0, "ωB97M-V in C-PCM": 35.7}, "energy_without_thermal_terms_by_ωB97M-V_kJ_per_mol": -1.6, "centre": "Ga2", "centre's_charge": 1.01, "centre's_neighbours": [{"atoms": "Ga2–As5", "group": "AsH₂, which leaves", "length_ang": 2.428, "bond_order": 0.95, "charge": -0.13}, {"atoms": "Ga2–O1", "group": "OH", "length_ang": 1.878, "bond_order": 0.64, "charge": -0.92, "hydrogen_bonds_accepted": 1, "angle_from_the_leaving_atom": 132}, {"atoms": "Ga2–O3", "group": "OH", "length_ang": 1.894, "bond_order": 0.59, "charge": -0.89, "hydrogen_bonds_accepted": 1, "angle_from_the_leaving_atom": 113}, {"atoms": "Ga2–O4", "group": "OH₂", "length_ang": 2.759, "bond_order": 0.12, "charge": -0.75, "hydrogen_bonds_accepted": 0, "angle_from_the_leaving_atom": 84}, {"atoms": "Ga2–O6", "group": "O(O)", "length_ang": 2.004, "bond_order": 0.44, "charge": -0.5, "hydrogen_bonds_accepted": 1, "angle_from_the_leaving_atom": 103}], "other_changing_bonds": [{"atoms": "O3–H19", "length_ang": 1.58, "bond_order": 0.16}, {"atoms": "O6–H17", "length_ang": 1.411, "bond_order": 0.25}, {"atoms": "O8–H24", "length_ang": 1.283, "bond_order": 0.36}, {"atoms": "O10–H17", "length_ang": 1.071, "bond_order": 0.58}, {"atoms": "O10–H24", "length_ang": 1.148, "bond_order": 0.48}]}, {"point": "intermediate 1", "what": "an intermediate with the bond whole, and a new group other than water on the metal", "molecules": "AsGaH₆O₄ + 4 H₂O", "free_energy_at_25_C_kJ_per_mol": {"ωB97M-V": 3.9, "PBE0-D3(BJ)": -4.1, "r²SCAN-D4": -9.7, "LC-ωPBE-D3(BJ)": 5.2, "CCSD(T)": 10.4, "ωB97M-V in C-PCM": -4.5}, "energy_without_thermal_terms_by_ωB97M-V_kJ_per_mol": -62.9, "centre": "Ga2", "centre's_charge": 1.04, "centre's_neighbours": [{"atoms": "Ga2–As5", "group": "AsH₂, which leaves", "length_ang": 2.421, "bond_order": 0.98, "charge": -0.11}, {"atoms": "Ga2–O1", "group": "OH₂", "length_ang": 1.999, "bond_order": 0.42, "charge": -0.72, "hydrogen_bonds_accepted": 0, "angle_from_the_leaving_atom": 108}, {"atoms": "Ga2–O3", "group": "OH", "length_ang": 1.862, "bond_order": 0.67, "charge": -0.88, "hydrogen_bonds_accepted": 1, "angle_from_the_leaving_atom": 125}, {"atoms": "Ga2–O7", "group": "O(O)", "length_ang": 1.915, "bond_order": 0.56, "charge": -0.53, "hydrogen_bonds_accepted": 1, "angle_from_the_leaving_atom": 114}], "imaginary_modes_counted_as_real_per_cm": ["37i"]}, {"point": "saddle 2", "what": "Between the two ends of its descents, Ga2–O6 forms, As5–O7 forms, Ga2–As5 breaks and O6–O7 breaks.", "unstable_mode_per_cm": "498i", "that_mode_mostly_changes": ["O6–O7", "As5–O7"], "free_energy_at_25_C_kJ_per_mol": {"ωB97M-V": 118.8, "PBE0-D3(BJ)": 90.2, "r²SCAN-D4": 47.1, "LC-ωPBE-D3(BJ)": 140.7, "CCSD(T)": 107.8, "ωB97M-V in C-PCM": 120.3}, "energy_without_thermal_terms_by_ωB97M-V_kJ_per_mol": 54.6, "centre": "Ga2", "centre's_charge": 1.12, "centre's_neighbours": [{"atoms": "Ga2–As5", "group": "AsH₂, which leaves", "length_ang": 2.471, "bond_order": 0.78, "charge": -0.01}, {"atoms": "Ga2–O1", "group": "OH", "length_ang": 1.856, "bond_order": 0.67, "charge": -0.88, "hydrogen_bonds_accepted": 1, "angle_from_the_leaving_atom": 121}, {"atoms": "Ga2–O3", "group": "OH", "length_ang": 1.859, "bond_order": 0.64, "charge": -0.85, "hydrogen_bonds_accepted": 2, "angle_from_the_leaving_atom": 120}, {"atoms": "Ga2–O6", "group": "OH₂(O)", "length_ang": 3.133, "bond_order": 0, "charge": -0.46, "hydrogen_bonds_accepted": 0, "angle_from_the_leaving_atom": 111}, {"atoms": "Ga2–O7", "group": "O(O)", "length_ang": 1.883, "bond_order": 0.56, "charge": -0.5, "hydrogen_bonds_accepted": 1, "angle_from_the_leaving_atom": 81}], "other_changing_bonds": [{"atoms": "As5–O7", "length_ang": 2.854, "bond_order": 0.26}, {"atoms": "O6–O7", "length_ang": 1.778, "bond_order": 0.66}]}, {"point": "the products' complex", "molecules": "AsGaH₆O₄ + 4 H₂O", "free_energy_at_25_C_kJ_per_mol": {"ωB97M-V": -312.3, "PBE0-D3(BJ)": -307.4, "r²SCAN-D4": -317.0, "LC-ωPBE-D3(BJ)": -315.6, "CCSD(T)": -314.4, "ωB97M-V in C-PCM": -310.3}, "energy_without_thermal_terms_by_ωB97M-V_kJ_per_mol": -373.0, "centre": "Ga2", "centre's_charge": 1.35, "centre's_neighbours": [{"atoms": "Ga2–As5", "group": "AsH₂(O), which leaves", "length_ang": 3.259, "bond_order": 0.04, "charge": 0.58}, {"atoms": "Ga2–O1", "group": "OH₂", "length_ang": 1.95, "bond_order": 0.45, "charge": -0.73, "hydrogen_bonds_accepted": 0}, {"atoms": "Ga2–O3", "group": "OH", "length_ang": 1.839, "bond_order": 0.7, "charge": -0.94, "hydrogen_bonds_accepted": 0}, {"atoms": "Ga2–O6", "group": "O(As)", "length_ang": 1.859, "bond_order": 0.6, "charge": -0.89, "hydrogen_bonds_accepted": 2}, {"atoms": "Ga2–O7", "group": "OH", "length_ang": 1.835, "bond_order": 0.71, "charge": -0.94, "hydrogen_bonds_accepted": 0}]}], "barrier": {"at_25_C_kJ_per_mol": {"ωB97M-V": 120.6, "PBE0-D3(BJ)": 102.6, "r²SCAN-D4": 63.1, "LC-ωPBE-D3(BJ)": 143.9, "CCSD(T)": 107.8, "ωB97M-V in C-PCM": 132.0}, "range_over_the_methods_kJ_per_mol": 80.8, "that_range_as_percent_of_ωB97M-V's_barrier": 67, "by_ωB97M-V_it_runs": "from the reactants' complex to saddle 2", "its_parts_by_ωB97M-V_kJ_per_mol": {"energy_in_a_vacuum": 157.0, "the_continuum": -28.3, "zero_point_energy": -8.1, "thermal_enthalpy": 0.7, "minus_T_times_entropy": -0.7}, "the_same_rise_by_the_structures'_B3LYP-D4_kJ_per_mol": 88.9}, "rates": [{"celsius": 25, "barrier_by_ωB97M-V_kJ_per_mol": 120.6, "log10_of_the_rate_per_second_with_1_mol_per_L_of_etchant": {"ωB97M-V": -8.3, "PBE0-D3(BJ)": -5.2, "r²SCAN-D4": 1.7, "LC-ωPBE-D3(BJ)": -12.4, "CCSD(T)": -6.1, "ωB97M-V in C-PCM": -10.3}}, {"celsius": 80, "barrier_by_ωB97M-V_kJ_per_mol": 130.7, "log10_of_the_rate_per_second_with_1_mol_per_L_of_etchant": {"ωB97M-V": -6.5, "PBE0-D3(BJ)": -2.3, "r²SCAN-D4": 3.6, "LC-ωPBE-D3(BJ)": -9.7, "CCSD(T)": -4.8, "ωB97M-V in C-PCM": -6.7}}], "another_path": {"mechanism": "oxidation in one step", "points": ["the reactants' complex", {"point": "saddle 3", "what": "Between the two ends of its descents, Ga2–O6 forms, As5–O6 forms, Ga2–As5 breaks, O6–O7 breaks and H14 moves from O4 to O7.", "unstable_mode_per_cm": "521i", "that_mode_mostly_changes": ["O6–O7", "As5–O6"], "free_energy_at_25_C_kJ_per_mol": {"ωB97M-V": 120.9, "PBE0-D3(BJ)": 93.3, "r²SCAN-D4": 45.1, "LC-ωPBE-D3(BJ)": 142.3, "CCSD(T)": 109.5, "ωB97M-V in C-PCM": 110.2}, "energy_without_thermal_terms_by_ωB97M-V_kJ_per_mol": 55.1, "centre": "Ga2", "centre's_charge": 1.12, "centre's_neighbours": [{"atoms": "Ga2–As5", "group": "AsH₂, which leaves", "length_ang": 2.574, "bond_order": 0.68, "charge": -0.15}, {"atoms": "Ga2–O1", "group": "OH", "length_ang": 1.888, "bond_order": 0.59, "charge": -0.89, "hydrogen_bonds_accepted": 1, "angle_from_the_leaving_atom": 98}, {"atoms": "Ga2–O3", "group": "OH", "length_ang": 1.856, "bond_order": 0.68, "charge": -0.94, "hydrogen_bonds_accepted": 0, "angle_from_the_leaving_atom": 105}, {"atoms": "Ga2–O4", "group": "OH₂", "length_ang": 2.052, "bond_order": 0.37, "charge": -0.71, "hydrogen_bonds_accepted": 0, "angle_from_the_leaving_atom": 155}, {"atoms": "Ga2–O6", "group": "OH(O)", "length_ang": 2.036, "bond_order": 0.35, "charge": -0.41, "hydrogen_bonds_accepted": 0, "angle_from_the_leaving_atom": 74}], "other_changing_bonds": [{"atoms": "As5–O6", "length_ang": 2.823, "bond_order": 0.18}, {"atoms": "O6–O7", "length_ang": 1.712, "bond_order": 0.78}]}, "the products' complex"], "barrier_at_25_C_kJ_per_mol": {"ωB97M-V": 122.8, "PBE0-D3(BJ)": 105.7, "r²SCAN-D4": 61.1, "LC-ωPBE-D3(BJ)": 145.4, "CCSD(T)": 109.5, "ωB97M-V in C-PCM": 121.9}}, "net_reaction": {"about": "That bond's reaction with the neutral reagent, between separate molecules in the continuum with no explicit water, each at 1 mol/L but for water, which is pure. The form of [OH][Ga]([OH])(<-[OH2])[O][AsH2] that is used has OH(As)(Ga) and OH(Ga) in place of the named form's O(As)(Ga) and OH₂(Ga), since none was found that is clearly lower by ωB97M-V. The path's own products may differ from these, as by taking up water. Against eight measured equilibria, ωB97M-V's net reactions are 28 kJ/mol (109%) too favourable for the four in which HF replaces a borate's OH, and 6 (47%) off on average for the rest.", "smiles": "OO + [OH][Ga]([OH])(<-[OH2])[AsH2] >> O + [OH][Ga]([OH])(<-[OH2])[O][AsH2]", "free_energy_at_25_C_kJ_per_mol": {"ωB97M-V": -310.3, "PBE0-D3(BJ)": -292.1, "r²SCAN-D4": -298.9, "LC-ωPBE-D3(BJ)": -309.0, "CCSD(T)": -316.4, "ωB97M-V in C-PCM": -293.4}, "energy_without_thermal_terms_by_ωB97M-V_kJ_per_mol": -324.6}, "other_saddles_or_held_points": {"about": "These are the structures' own B3LYP-D4 energies, with no thermal terms, above the reactants' complex. None is on the paths above.", "list": [{"between": ["the products' complex", "an intermediate with the bond whole, and no new group other than water on the metal, after the oxidant has split"], "is_a_saddle": true, "energy_kJ_per_mol": -225.4, "changing_bonds_ang": ["Ga–As 2.55", "Ga–O 3.03"]}, {"between": ["an intermediate with the bond whole, and no new group other than water on the metal, after the oxidant has split", "an intermediate with the bond whole, and no new group other than water on the metal, after the oxidant has split"], "is_a_saddle": true, "energy_kJ_per_mol": -224.3, "changing_bonds_ang": ["O–H 1.23", "O–H 1.31", "O–H 1.19", "O–H 1.13"]}, {"between": ["the reactants' complex", "an intermediate with the bond whole, and no new group other than water on the metal, after the oxidant has split"], "is_a_saddle": true, "energy_kJ_per_mol": 98.5, "changing_bonds_ang": ["As–O 2.39", "O–O 1.76"]}, {"between": ["the reactants' complex", "an intermediate with the bond whole, and no new group other than water on the metal, after the oxidant has split"], "is_a_saddle": true, "energy_kJ_per_mol": 98.9, "changing_bonds_ang": ["As–O 2.39", "O–O 1.76"]}]}, "starts_in_the_search": 13288, "doubts": ["Some of these results are doubtful; see the notes after them."], "series": ["Ga(OH)₂(H₂O) bound to an element of group V, in which what changes is the group that leaves", "M(OH)₂(H₂O)–AsH₂, in which what changes is the element M", "Ga(OH)₂(H₂O)–AsH₂ with each etchant"], "structures_ang": {"the separate cluster": ["O 1.204 1.830 0.206", "Ga 0.105 0.478 -0.433", "O -0.895 -0.061 1.330", "O -1.271 1.436 -1.225", "As 0.986 -1.588 -1.354", "H 2.050 1.479 0.519", "H -0.441 -0.756 1.840", "H -1.039 0.674 1.952", "H -1.886 0.853 -1.692", "H 1.527 -2.030 0.004", "H -0.340 -2.316 -1.146"], "the reactants' complex": ["O 1.393 0.545 -0.069", "Ga 0.337 -0.850 0.891", "O 0.081 -0.080 2.575", "O -1.278 -0.474 -0.023", "As 1.483 -2.972 0.642", "O -1.565 2.117 -0.495", "O -0.294 2.631 -0.046", "O -0.856 -1.119 -2.618", "O -0.503 2.512 2.581", "O 1.745 -0.359 -2.503", "H 1.591 0.258 -1.017", "H 0.752 -0.359 3.215", "H -2.052 -0.894 0.382", "H 0.849 1.381 -0.133", "H 0.372 -3.727 1.369", "H 0.854 -3.215 -0.728", "H -1.489 1.129 -0.318", "H -0.413 2.690 0.953", "H -1.078 -0.933 -1.666", "H -0.947 -2.079 -2.714", "H -0.295 1.534 2.646", "H -1.412 2.604 2.907", "H 0.809 -0.657 -2.657", "H 1.916 0.320 -3.174"], "saddle 1": ["O -1.448 -2.506 -0.850", "Ga -0.762 -0.832 -0.345", "O 0.742 -0.418 -1.420", "O -2.054 -0.115 -2.675", "As -1.839 1.139 0.578", "O 0.064 -1.690 1.268", "O 0.543 -3.021 0.903", "O 2.343 0.996 0.051", "O 0.900 3.299 0.287", "O 2.043 -0.395 2.016", "H -1.524 -2.588 -1.811", "H 1.170 -1.220 -1.756", "H -2.988 0.007 -2.445", "H -1.742 0.780 -2.879", "H -1.956 0.566 1.986", "H -3.253 0.730 0.188", "H 1.192 -0.981 1.733", "H -0.107 -3.251 0.193", "H 1.763 0.462 -0.594", "H 1.871 1.862 0.166", "H 1.044 3.791 1.111", "H -0.006 2.942 0.368", "H 1.792 0.128 2.795", "H 2.213 0.316 1.131"], "intermediate 1": ["O 0.036 -0.928 1.007", "Ga -1.066 -0.627 -0.634", "O -0.202 -1.736 -1.855", "O -0.885 0.698 2.860", "As -3.398 -0.819 -0.011", "O 0.810 1.253 -1.658", "O -0.518 1.155 -1.070", "O 2.437 -2.105 -1.580", "O -0.701 2.743 1.091", "O 2.408 -0.083 0.172", "H -0.315 -0.366 1.768", "H -0.690 -2.562 -1.990", "H -0.859 1.510 2.287", "H -1.825 0.537 3.034", "H -3.875 -0.362 -1.387", "H -3.413 0.601 0.549", "H 1.415 0.948 -0.940", "H 2.849 -1.913 -2.436", "H 0.132 3.230 1.187", "H 1.455 -2.002 -1.732", "H -0.593 2.196 0.264", "H 0.976 -0.629 0.844", "H 3.209 0.091 0.688", "H 2.612 -0.829 -0.455"], "saddle 2": ["O -1.792 -0.043 -2.241", "Ga -0.928 -0.754 -0.760", "O -1.748 -0.062 0.757", "O -0.016 1.964 -2.724", "As -0.066 -3.070 -0.765", "O 1.425 1.311 -0.647", "O 0.918 -0.393 -0.682", "O -0.085 1.979 1.370", "O 1.991 -0.847 1.828", "O -0.560 -1.286 2.963", "H -1.754 -0.643 -3.002", "H -2.692 0.124 0.640", "H -0.448 2.829 -2.643", "H -0.744 1.292 -2.635", "H 0.960 -2.999 0.349", "H 0.941 -2.972 -1.896", "H 0.889 1.615 0.165", "H 0.902 1.631 -1.459", "H -0.775 1.274 1.245", "H 0.335 1.774 2.220", "H 1.635 -0.698 0.918", "H 2.337 0.016 2.101", "H -1.089 -0.882 2.240", "H 0.365 -1.159 2.657"], "the products' complex": ["O -0.757 1.536 -0.547", "Ga 0.854 1.097 0.460", "O 0.685 1.939 2.086", "O -0.708 0.433 -2.915", "As 2.176 -1.743 1.361", "O 0.855 -0.761 0.535", "O 2.268 1.684 -0.552", "O -2.866 0.641 0.707", "O 0.308 -1.836 -1.871", "O -1.549 -1.599 1.432", "H -0.755 1.158 -1.486", "H 0.003 1.519 2.632", "H -0.294 -0.432 -2.647", "H -0.062 0.860 -3.499", "H 2.211 -0.953 2.675", "H 3.374 -0.963 0.809", "H 2.369 2.646 -0.505", "H -2.480 -0.224 1.013", "H -3.600 0.405 0.119", "H 0.542 -1.466 -0.976", "H 1.149 -2.136 -2.248", "H -0.643 -1.320 1.127", "H -1.470 -1.710 2.391", "H -1.612 1.225 -0.101"], "saddle 3": ["O 1.497 1.349 -0.432", "Ga 0.312 0.277 -1.437", "O -0.097 0.806 -3.168", "O -1.272 1.330 -0.668", "As 1.848 -1.770 -1.712", "O -0.804 -1.323 -0.855", "O -2.433 -1.071 -0.392", "O 1.119 0.585 2.072", "O -1.008 2.273 1.815", "O -0.124 -1.794 1.618", "H 2.409 1.148 -0.692", "H 0.430 0.308 -3.810", "H -1.136 1.737 0.238", "H -1.970 0.640 -0.538", "H 0.968 -2.835 -2.347", "H 1.833 -2.410 -0.334", "H -0.503 -1.579 0.091", "H -2.829 -1.413 -1.214", "H 1.382 0.875 1.146", "H 1.905 0.678 2.630", "H -0.727 3.199 1.869", "H -0.222 1.745 2.097", "H -0.931 -1.794 2.157", "H 0.353 -0.960 1.866"]}, "notes_on_the_results": {"doubts": ["The structures' own method gives a barrier 32 kJ/mol lower, so ωB97M-V's own saddle may lie elsewhere."]}, "run_times": ["search by a learned potential (OrbMol-v2) plus a model of solvation, 3 runs (24 atoms): 355 to 527 s each on 32 vCPUs (AMD EPYC, Intel Xeon).", "convergence of saddles, with the descents to their ends, by B3LYP-D4 in C-PCM water, in PySCF, 8 runs (24 atoms): 500 to 891 s each on 8 vCPUs (AMD EPYC).", "relaxation of the lowest candidates by B3LYP-D4 in C-PCM water, in PySCF, 3 runs (24 atoms): 386 to 513 s each on 8 vCPUs (AMD EPYC).", "vibrations by B3LYP-D4 in C-PCM water, in PySCF, 13 runs (12 to 24 atoms): 101 to 1,031 s each on 16 vCPUs (AMD EPYC, Intel Xeon).", "def2-TZVPD single points in PySCF, in four functionals in SMD water, and in ωB97M-V also in C-PCM and a vacuum, 17 runs (3 to 24 atoms): 18 to 1,781 s each on 4 vCPUs (AMD EPYC, Intel Xeon).", "search by a learned potential (OrbMol-v2) plus a model of solvation, 8 runs (11 to 24 atoms): 50 to 1,392 s each on 16 vCPUs (AMD EPYC, Intel Xeon).", "relaxation of the lowest candidates by B3LYP-D4 in C-PCM water, in PySCF, 6 runs (3 to 13 atoms): 17 to 239 s each on 4 vCPUs (AMD EPYC, Intel Xeon).", "vibrations by B3LYP-D4 in C-PCM water, in PySCF, 4 runs (3 to 13 atoms): 7 to 272 s each on 4 vCPUs (AMD EPYC, Intel Xeon).", "search by a learned potential (OrbMol-v2) plus a model of solvation, 2 runs (3 to 4 atoms): 10 to 60 s each on 4 vCPUs (AMD EPYC)."]}